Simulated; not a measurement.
{"formula": "LaZn4Ga2", "space_group": "Cmmm", "property": "plasma frequency and Fermi velocity", "method": {"name": "r²SCAN", "program": "The DFT code and BoltzTraP2 26.3.1", "known_error": "In our tests on 28 metals, its plasma frequencies missed the measured ones by 13% in the median and were mostly too high, most of all in the magnets Fe and FeSn, at 1.7 and 2.6 times the measured."}, "notes": ["BoltzTraP2 interpolated the bands from 1870 irreducible k-points. The sums over the Fermi surface are at 300 K, without spin–orbit coupling. The plasma frequency is Drude's, unscreened. All electrons are taken to have one mean free path λ, which isn't calculated. Correlations that make electrons heavier are left out."], "values": {"plasma_frequency_eV": 5.57, "rms_fermi_velocity_1e5_m_per_s": 8.43, "resistivity_times_mean_free_path_1e-16_ohm_m2": 14.3, "lowest_plasma_frequency_eV": 5.38, "highest_plasma_frequency_eV": 5.85, "resistivity_times_mean_free_path_along_best_axis_1e-16_ohm_m2": 12.9, "resistivity_times_mean_free_path_along_worst_axis_1e-16_ohm_m2": 15.2}, "structure": {"cell": {"a": 4.245, "b": 14.074, "c": 4.213}, "sites": [["La", "2a", 0, 0, 0], ["Zn", "4i", 0, 0.3065, 0], ["Zn", "4j", 0, 0.187, 0.5], ["Ga", "4j", 0, 0.4103, 0.5]], "relaxed_in": "r²SCAN", "starting_structure": "a calculated one from the Alexandria database"}, "ground_state": {"method": "r²SCAN", "program": "dft", "energy_above_hull_meV_per_atom": 57, "magnetic_order": "none"}, "notes_on_the_results": {"notes": ["The plasma frequency is 5.85 eV along b, 5.46 along c and 5.38 along a, with a root mean square of 5.57. On their own k-mesh, these sums have 0.30 states per eV and atom at the Fermi level.", "The resistivity times λ is 12.9 × 10⁻¹⁶ Ω m² along b, 15.1 along a and 15.2 along c, with a harmonic mean of 14.3."]}, "run_times": {"this_property": ["r²SCAN single point with band energies (7 atoms, 324 k-points, bands at 116 k-points): 16 s on 4 vCPUs (AMD EPYC).", "r²SCAN single point with band energies, 6 runs (7 atoms, 324 k-points): from 8 s (bands at 273 k-points) to 17 s (bands at 1,870 k-points) on 16 vCPUs (AMD EPYC), summing to 67 s.", "BoltzTraP2, band interpolation and Boltzmann transport, 4 runs (7 atoms, 4 bands): from 11 s (116 irreducible k-points) to 27 s (1,870 irreducible k-points) on 4 vCPUs (AMD EPYC), summing to 61 s.", "Together these used 23 vCPU-minutes."]}}